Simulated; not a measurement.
{"formula": "C20H14CdO10", "space_group": "P-1", "property": "band gap", "method": {"name": "HSE06, without phonons or spin–orbit coupling, but for the values that name the coupling", "program": "dft", "known_error": ""}, "notes": ["HSE06's band edges were sought on its k-mesh, at points where the ground state's bands lie at or near their edges, and where its own levels pointed to a narrower gap. So a place that symmetry doesn't fix is usually taken from those bands, and is only rough.", "Coordinates of k are in the reciprocal axes of the conventional cell."], "values": {"band_gap_eV": 3.53, "gap_type": "indirect", "valence_top_at": "near k = (−0.46, 0.15, 0.03)", "conduction_bottom_at": "zone-boundary point k = (0.5, −0.5, 0)", "least_direct_gap_eV": 3.57, "least_direct_gap_at": "near k = (−0.33, 0.2, 0.18)", "band_gap_with_spin_orbit_eV": 3.53}, "structure": {"cell": {"a": 6.608, "b": 6.716, "c": 10.401, "alpha": 94.42, "beta": 91.72, "gamma": 111.37}, "sites": [["Cd", "1a", 0, 0, 0], ["H", "2i", 0.0933, 0.6894, 0.4571], ["H", "2i", 0.1245, 0.6702, 0.9178], ["H", "2i", 0.1296, 0.424, 0.0846], ["H", "2i", 0.1578, 0.1961, 0.3718], ["H", "2i", 0.1702, 0.687, 0.6933], ["H", "2i", 0.226, 0.7096, 0.2347], ["H", "2i", 0.4557, 0.2512, 0.2226], ["C", "2i", 0.2308, 0.1986, 0.7514], ["C", "2i", 0.2548, 0.7119, 0.4962], ["C", "2i", 0.2985, 0.7115, 0.6267], ["C", "2i", 0.322, 0.2235, 0.4082], ["C", "2i", 0.3686, 0.2255, 0.5393], ["C", "2i", 0.3879, 0.735, 0.275], ["C", "2i", 0.4216, 0.7423, 0.4105], ["C", "2i", 0.4473, 0.2404, 0.8057], ["C", "2i", 0.4897, 0.2555, 0.3257], ["C", "2i", 0.4979, 0.2542, 0.949], ["O", "2i", 0.0058, 0.3063, 0.1155], ["O", "2i", 0.064, 0.1686, 0.8087], ["O", "2i", 0.2031, 0.1942, 0.6199], ["O", "2i", 0.3141, 0.6212, 0.0096], ["O", "2i", 0.3592, 0.1407, 0.0196]], "relaxed_in": "r²SCAN+rVV10", "starting_structure": "a measured one from the Crystallography Open Database"}, "ground_state": {"method": "r²SCAN+rVV10", "program": "dft", "energy_above_hull_meV_per_atom": 195, "band_gap_eV": 2.78, "magnetic_order": "none"}, "notes_on_the_results": {"notes": ["Spin–orbit coupling doesn't change the gap in r²SCAN on this structure, and so is taken not to change HSE06's."]}, "run_times": {"this_property": ["HSE06 single point with band energies (45 atoms, 24 k-points, bands at 7 k-points): 27 s on 32 vCPUs (Intel Xeon).", "r²SCAN single point, 2 runs (45 atoms): 7 s (24 k-points) and 31 s (90 k-points) on 16 vCPUs (AMD EPYC).", "r²SCAN single point with band energies, 3 runs (45 atoms, 24 k-points): from 9 s (bands at 15 k-points) to 57 s (bands at 88 k-points) on 16 vCPUs, summing to 99 s.", "r²SCAN+SOC single point with band energies (45 atoms, 24 k-points, with a search for the band edges over many further k-points): 21 s on 16 vCPUs (AMD EPYC).", "Together these used 57 vCPU-minutes.", "Of these, the runs added for a study of the band edges with spin–orbit coupling (methods run: r²SCAN, r²SCAN+SOC) used 42 vCPU-minutes.", "A calculation may also rest on runs that weren't added for it."]}}